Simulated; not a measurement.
{"formula": "HfRuGe2", "space_group": "Pbam", "property": "relaxed structure and formation energy", "method": {"name": "r²SCAN", "program": "dft", "known_error": "On alloys and other crystals with few anions or none in our tests, it missed measured formation enthalpies by 0.05 eV per atom and volumes by 1.5% on average. Its competing phases and elements may have used any of our builds. Put on one zero, their energies agreed within 0.13 meV per atom in nine of ten, but about one magnetic run in fifty ended in another state."}, "notes": ["A learned potential took the relaxation's first steps, and DFT finished it. No distortion of lower symmetry was looked for, except any that an order of spins or orbitals brings, so the crystal may be unstable against one.", "The values with spin–orbit coupling rest on a further run, with no atom moved. All the others leave it out.", "The hull is built from a list of measured and predicted phases of these elements, in the same method. Most of those were relaxed by a learned potential and then loosely by DFT, which in a few left the potential's cell as it was.", "In our tests the cohesive energies of 22 transition metals missed by 0.4 eV per atom on average, and a compound carries its elements' errors in proportion.", "The states at the Fermi level are averaged over about 0.1 eV.", "A label such as Hf1 counts that element's sites, in the structure's order.", "The formation energy is relative to hcp Hf, hcp Ru and diamond Ge.", "Our list of phases has no other structure of this formula, so none was compared."], "values": {"formation_energy_eV_per_atom": -0.576, "energy_above_hull_meV_per_atom": 35, "cohesive_energy_eV_per_atom": 5.68, "band_gap_eV": 0.0, "states_at_fermi_level_per_eV_per_atom": 0.36, "unenhanced_sommerfeld_coefficient_mJ_per_K2_per_mol_of_atoms": 0.86, "density_g_per_cm3": 10.95, "volume_Å3_per_atom": 16.11, "magnetic_order": "none", "formation_energy_with_spin_orbit_eV_per_atom": -0.575, "band_gap_with_spin_orbit_eV": 0.0, "states_at_fermi_level_with_spin_orbit_per_eV_per_atom": 0.37, "dimensions_of_bonding": 3, "is_polar": false, "nearest_neighbours_Å": {"Ru–Ge": 2.43, "Ge–Ge": 2.45, "Hf–Ge": 2.68}, "neighbours": {"Hf1": "7 Ge at 2.79 to 2.96 Å, 6 Ru (4 at 3.11 and 2 at 3.23 Å) and 4 Hf (2 at 3.40 and 2 at 3.41 Å)", "Hf2": "8 Ge at 2.68 to 3.00 Å, 4 Ru at 3.04 to 3.16 Å and 3 Hf (1 at 3.40, 1 at 3.41 and 1 at 3.42 Å)", "Ru1": "6 Ge (2 at 2.52, 2 at 2.56 and 2 at 2.60 Å), 2 Ru at 2.84 Å and 4 Hf (2 at 3.04 and 2 at 3.11 Å) [distorted icosahedron]", "Ru2": "6 Ge at 2.43 to 2.63 Å, 1 Ru at 2.84 Å and 5 Hf at 3.06 to 3.23 Å [distorted icosahedron]", "Ge1": "2 Ru at 2.46 Å, 2 Ge at 2.49 and 3.04 Å and 6 Hf (1 at 2.83, 3 at 2.85 and 2 at 2.87 Å)", "Ge2": "4 Ru (2 at 2.56 and 2 at 2.63 Å), 5 Hf at 2.68 to 2.96 Å and 1 Ge at 3.04 Å", "Ge3": "2 Ru at 2.43 Å, 1 Ge at 2.45 Å and 4 Hf (2 at 2.94 and 2 at 3.00 Å)", "Ge4": "4 Ru (2 at 2.60 and 2 at 2.63 Å), 2 Hf at 2.79 Å and 8 Ge at 3.09 to 3.24 Å", "Ge5": "6 Ge (1 at 2.46 and 5 at 3.05 to 3.24 Å), 3 Ru (1 at 2.51, 1 at 2.52 and 1 at 2.57 Å) and 3 Hf (1 at 2.79, 1 at 2.93 and 1 at 2.98 Å) [distorted icosahedron]"}, "lowest_mixture_of_other_formulas": [{"formula": "HfRuGe", "space_group": "Ima2", "share_of_atoms": 0.75, "formation_energy_eV_per_atom": -0.815, "structure_is_by_analogy": true}, {"formula": "Ge", "share_of_atoms": 0.25}], "energy_above_that_mixture_meV_per_atom": 35}, "structure": {"cell": {"a": 9.253, "b": 10.393, "c": 8.041}, "sites": [["Hf", "4g", 0.1638, 0.1792, 0], ["Hf", "8i", 0.176, 0.4493, 0.2388], ["Ru", "4e", 0, 0, 0.2457], ["Ru", "8i", 0.0918, 0.7393, 0.2531], ["Ge", "4g", 0.0395, 0.6147, 0], ["Ge", "4g", 0.131, 0.896, 0], ["Ge", "4h", 0.0353, 0.6137, 0.5], ["Ge", "4h", 0.1332, 0.9018, 0.5], ["Ge", "8i", 0.1584, 0.1805, 0.3473]], "relaxed_in": "r²SCAN", "before_relaxation": {"source": "a calculated one from the Materials Project", "space_group": "Pbam", "cell": {"a": 9.31, "b": 10.481, "c": 8.079}, "sites": [["Hf", "4g", 0.1663, 0.1809, 0], ["Hf", "8i", 0.1733, 0.4518, 0.2412], ["Ru", "4e", 0, 0, 0.2465], ["Ru", "8i", 0.0977, 0.7425, 0.2503], ["Ge", "4g", 0.0362, 0.6161, 0], ["Ge", "4g", 0.1321, 0.9016, 0], ["Ge", "4h", 0.0468, 0.6131, 0.5], ["Ge", "4h", 0.1366, 0.9051, 0.5], ["Ge", "8i", 0.1545, 0.1825, 0.3469]]}}, "notes_on_the_results": {"notes": ["The relaxed crystal is itself among the listed phases, one from the Materials Project, and the Materials Project or the COD lists a sample in its space group.", "No lower state came from starting with parallel or opposed spins."]}, "run_times": {"relaxation_and_ground_state": ["The learned potential PET-MAD, first guess at the structure, which DFT may not use (48 atoms): 14 s on 4 vCPUs (Intel Xeon).", "r²SCAN single point, 9 runs: from 46 s (48 atoms, 48 k-points, light settings) to 5.8 min (48 atoms, 54 k-points, spin-polarised, light settings) on 4 vCPUs, summing to 27 min.", "r²SCAN single point, 6 runs (48 atoms, 54 k-points, spin-polarised, light settings): 35 s to 1.9 min each on 16 vCPUs (AMD EPYC), summing to 8.0 min.", "r²SCAN relaxation (48 atoms, 54 k-points, 6 steps): 6.8 min on 4 vCPUs (Intel Xeon Platinum 8259CL).", "r²SCAN single point with band energies (48 atoms, 72 k-points, bands at 63 k-points): 64 s on 16 vCPUs (AMD EPYC).", "r²SCAN single point with density of states (48 atoms, 36 k-points, 288-point k-mesh for the density of states): 6 s on one H100 GPU.", "r²SCAN+SOC single point with density of states (48 atoms, 36 k-points, 288-point k-mesh for the density of states): 13 s on one H100 GPU.", "Together these used 4.7 vCPU-hours and 19 s of an H100."]}}